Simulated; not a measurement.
{"formula": "BaPtSi", "space_group": "P2_13", "property": "relaxed structure and formation energy", "method": {"name": "r²SCAN", "program": "our DFT code", "known_error": "On alloys and other crystals with few anions or none in our tests, it missed measured formation enthalpies by 0.05 eV per atom and volumes by 1.5% on average."}, "notes": ["A learned potential took the relaxation's first steps, and DFT finished it. No distortion of lower symmetry was looked for, except any that an order of spins or orbitals brings, so the crystal may be unstable against one.", "The values with spin–orbit coupling rest on a further run, with no atom moved. All the others leave it out. In our tests on six compounds, our DFT code and VASP differed by 0.01 eV per atom on average in the coupling's effect on the formation energy.", "The hull is built from a list of measured and predicted phases of these elements, in the same method. Most of those were relaxed by a learned potential and then loosely by DFT, which in a few left the potential's cell as it was.", "In our tests the cohesive energies of 22 transition metals missed by 0.4 eV per atom on average, and a compound carries its elements' errors in proportion.", "The states at the Fermi level are averaged over about 0.1 eV.", "The formation energy is relative to bcc Ba, fcc Pt and diamond Si.", "Our list of phases has no other structure of this formula, so none was compared."], "values": {"formation_energy_eV_per_atom": -1.078, "energy_above_hull_meV_per_atom": 0, "cohesive_energy_eV_per_atom": 5.21, "band_gap_eV": 0.0, "states_at_fermi_level_per_eV_per_atom": 0.21, "unenhanced_sommerfeld_coefficient_mJ_per_K2_per_mol_of_atoms": 0.48, "density_g_per_cm3": 8.04, "volume_Å3_per_atom": 24.81, "magnetic_order": "none", "formation_energy_with_spin_orbit_eV_per_atom": -1.061, "band_gap_with_spin_orbit_eV": 0.0, "states_at_fermi_level_with_spin_orbit_per_eV_per_atom": 0.21, "dimensions_of_bonding": 3, "is_polar": false, "nearest_neighbours_Å": {"Pt–Si": 2.39, "Ba–Pt": 3.11}, "neighbours": {"Ba": "4 Pt (1 at 3.11 and 3 at 3.44 Å) and 4 Si (1 at 3.35 and 3 at 3.52 Å) [3 more Si at 3.73 Å]", "Pt": "3 Si at 2.39 Å and 4 Ba (1 at 3.11 and 3 at 3.44 Å)", "Si": "3 Pt at 2.39 Å and 4 Ba (1 at 3.35 and 3 at 3.52 Å) [3 more Ba at 3.73 Å]"}, "lowest_mixture_of_other_formulas": [{"formula": "BaPt2Si2", "space_group": "C2/c", "share_of_atoms": 0.714, "formation_energy_eV_per_atom": -1.036, "structure_is_by_analogy": true}, {"formula": "Ba2Pt", "space_group": "R-3m", "share_of_atoms": 0.143, "formation_energy_eV_per_atom": -0.723, "structure_is_from": "Alexandria"}, {"formula": "Ba2Si", "space_group": "Pnma", "share_of_atoms": 0.143, "formation_energy_eV_per_atom": -0.448, "structure_is_from": "the Materials Project"}], "energy_above_that_mixture_meV_per_atom": -170}, "structure": {"cell": {"a": 6.677}, "sites": [["Ba", "4a", 0.3635, 0.3635, 0.3635], ["Pt", "4a", 0.0945, 0.0945, 0.0945], ["Si", "4a", 0.6531, 0.6531, 0.6531]], "relaxed_in": "r²SCAN", "before_relaxation": {"source": "a calculated one from the Materials Project", "space_group": "P2_13", "cell": {"a": 6.692}, "sites": [["Ba", "4a", 0.3652, 0.3652, 0.3652], ["Pt", "4a", 0.0945, 0.0945, 0.0945], ["Si", "4a", 0.6528, 0.6528, 0.6528]]}}, "notes_on_the_results": {"notes": ["The relaxed crystal is itself among the listed phases, one from the Materials Project, and the Materials Project or the COD lists a sample in its space group.", "No lower state came from starting with parallel spins.", "Its electrons could fill whole bands, but these overlap the next by at least 0.71 eV."]}, "run_times": {"relaxation_and_ground_state": ["Our DFT code, r²SCAN single point, 5 runs (12 atoms): from 7 s (108 k-points, light settings) to 26 s (108 k-points, spin-polarised, light settings) on 4 vCPUs (AMD EPYC), summing to 86 s.", "Our DFT code, r²SCAN relaxation (12 atoms, 128 k-points, 4 steps): 17 s on 16 vCPUs (AMD EPYC).", "Our DFT code, r²SCAN single point with band energies (12 atoms, 250 k-points, bands at 58 k-points): 27 s on 16 vCPUs (Intel Xeon).", "Our DFT code, r²SCAN single point with density of states (12 atoms, 54 k-points, 432-point k-mesh for the density of states): 15 s on 4 vCPUs (AMD EPYC).", "Our DFT code, r²SCAN+SOC single point with density of states (12 atoms, 54 k-points, 432-point k-mesh for the density of states): 54 s on 16 vCPUs (AMD EPYC).", "Together these used 33 vCPU-minutes."]}}